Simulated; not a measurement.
{"formula": "Fe3Pt2", "space_group": "P4/mmm", "property": "plasma frequency and Fermi velocity", "method": {"name": "r²SCAN", "program": "The DFT code and BoltzTraP2 26.3.1", "known_error": "In our tests on 28 metals, its plasma frequencies missed the measured ones by 13% in the median and were mostly too high, most of all in the magnets Fe and FeSn, at 1.7 and 2.6 times the measured."}, "notes": ["BoltzTraP2 interpolated the bands from 180 irreducible k-points. The sums over the Fermi surface are at 300 K, without spin–orbit coupling. The plasma frequency is Drude's, unscreened. All electrons are taken to have one mean free path λ, which isn't calculated. Correlations that make electrons heavier are left out.", "These are the figures of the magnetic order that is given, and can change much with that order.", "The remaining notes are on the crystal's structure and ground state.", "r²SCAN puts the magnetic metals Cr, Fe and Co too low in energy beside many of their compounds, so one that has been made can seem unstable, most of all where that element is among its competing phases.", "r²SCAN can give a metal moments that are too large, or that the real one lacks, and can choose the wrong order."], "structure": {"cell": {"a": 2.762, "c": 17.739}, "sites": [["Fe", "1a", 0, 0, 0], ["Fe", "1d", 0.5, 0.5, 0.5], ["Fe", "2g", 0, 0, 0.2076], ["Fe", "2g", 0, 0, 0.4126], ["Pt", "2h", 0.5, 0.5, 0.1032], ["Pt", "2h", 0.5, 0.5, 0.3131]], "relaxed_in": "r²SCAN", "starting_structure": "a guess, made by putting other elements into another crystal's structure, and relaxing or resizing it with learned potentials"}, "values": {"plasma_frequency_eV": 6.07, "rms_fermi_velocity_1e5_m_per_s": 5.41, "resistivity_times_mean_free_path_1e-16_ohm_m2": 9.65, "lowest_plasma_frequency_eV": 5.3, "highest_plasma_frequency_eV": 6.42, "resistivity_times_mean_free_path_along_best_axis_1e-16_ohm_m2": 7.66, "resistivity_times_mean_free_path_along_worst_axis_1e-16_ohm_m2": 20.1, "spin_polarisation_of_current_percent": 57}, "ground_state": {"method": "r²SCAN", "program": "dft", "energy_above_hull_meV_per_atom": 16, "magnetic_order": "ferromagnetic"}, "notes_on_the_results": {"notes": ["The plasma frequency is 6.42 eV in the ab plane and 5.30 along c, with a root mean square of 6.07.", "The resistivity times λ is 7.66 × 10⁻¹⁶ Ω m² in the ab plane and 20.1 along c, with a harmonic mean of 9.65.", "The mean plasma frequency is 5.38 eV for the majority spin and 2.81 eV for the minority spin, which add in squares. In these sums the two spins have 0.13 and 0.53 states per eV and atom, with root-mean-square velocities of 10.9 and 2.79 × 10⁵ m/s. With one relaxation time, the current's spin polarisation is 57%, in favour of the majority spin."]}, "run_times": {"this_property": ["r²SCAN single point with band energies, 3 runs (10 atoms, 676 k-points, spin-polarised): from 16 s (bands at 77 k-points) to 33 s (bands at 320 k-points) on 16 vCPUs (AMD EPYC), summing to 74 s.", "BoltzTraP2, band interpolation and Boltzmann transport, 2 runs (10 atoms, 23 bands): 46 s (180 irreducible k-points) and 52 s (77 irreducible k-points) on 4 vCPUs (AMD EPYC).", "Together these used 26 vCPU-minutes."]}}